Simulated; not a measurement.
{"material": "amorphous SiO₂/largely crystalline HfO₂ with an oxide layer of 50% Be and 50% Mg, at 10.9×10¹⁴ cations/cm²", "family": "thinner and thicker dipole layers between amorphous silica and largely crystalline hafnia", "design": {"dopant": "Be", "codopant": "Mg", "share": 50, "cations": 12}, "added_cations_1e14_per_cm2": {"Be": 5.44, "Mg": 5.44}, "method": "Learned potentials made this structure. NEP89 quenched the two films, and PET-MAD relaxed them, and then, with every mass set to 25 u, melted the middle of the stack at 5000 K, held it at 3200 K for 4.5 ps, cooled it to 1400 K in 9 ps and then to 100 K, and relaxed it. r²SCAN at 500 eV (PAW, Γ point, dipole correction) then relaxed it for up to 12 steps, towards 0.12 eV/Å. Atoms tagged 0 stayed where the potentials put them, and those tagged 2 moved as one body. The undoped stacks' and crystalline oxides' values were calculated beforehand in the DFT code, with the same PAW files. A threshold shift is the vacuum step of a blank, which is the same stack with a layer of HfO₂, less this stack's. The blank's layer has as many cations as this one. What HSE06 adds to the blank is taken from a blank with eight. No cell was tested for whether bonds still join the silica to the hafnia.", "check_against_measurements": "At this dose the method failed its check. With La, Al and Y, mean shifts from the blank were 0.37 V off, where predicting no shift gives 0.29, though the three came out in the measured order. From the stack with no layer, which wasn't the check's zero, they were 0.20 V off. The measured values were interpolated or scaled from other doses, and the other elements and quantities are unchecked at this one. No measured shift was compared for Be. Measured with Mg alone, in other stacks: −0.2 V (Ritzenthaler et al., ICICDT 2015) and −0.5 V (Sato et al., VLSI Symposium 2008), both at unknown doses.", "limits": "There is no silicon channel, gate metal or fixed charge, and the layer was put at the interface by hand. The potentials have no explicit long-range electrostatics. PET-MAD's energies favour large dipoles more than r²SCAN's do, so it probably exaggerates differences between layers. The slab's free faces can set its gap. The melt's height is fixed by an assumed volume for each oxide, which the added thickness mostly repeats.", "note": "This is one small glass. Its step scatters from glass to glass by 0.6 to 1.2 V, depending on the layer, so only the mean of many is a prediction. A state's shares are as the DFT code divides it among the atoms, and another division would give other shares.", "zero_of_the_shifts": "The blank only adds HfO₂ to HfO₂, which should shift nothing, yet its vacuum step lies 0.41 ± 0.05 V from that of the stack with no layer, for an unknown cause. So the zero of these shifts is unsure by about that much, and those from the blank were mostly more negative than the measured ones. This layer's mean shift is negative from the blank and positive from the stack with no layer, so the calculation doesn't show which way it moves a threshold.", "threshold_shift_of_all_cells_V": {"mean": -0.399, "standard_error": 0.084, "cells": 128, "mean_from_the_stack_with_no_layer": 0.011}, "r2SCAN": {"vacuum_step_hafnia_less_silica_eV": -2.449, "slab_gap_eV": 3.432, "highest_filled_state_shares": {"O": 0.93, "Si": 0.05, "Hf": 0.0, "Mg": 0.02, "Be": 0.0}, "lowest_empty_state_shares": {"O": 0.39, "Si": 0.0, "Hf": 0.61, "Mg": 0.0, "Be": 0.0}, "threshold_shift_V": 0.923, "largest_force_left_eV_per_angstrom": 0.104, "dopants": {"Be": {"effective_coordination_number": 3.09, "oxygen_bond_angstrom": 1.559, "share_of_its_oxygens_on_Si": 0.56, "share_of_its_oxygens_on_Hf": 0.5}, "Mg": {"effective_coordination_number": 4.21, "oxygen_bond_angstrom": 2.007, "share_of_its_oxygens_on_Si": 0.52, "share_of_its_oxygens_on_Hf": 0.52}}, "Si_O_Si_bridges": 38, "oxygens_on_one_Si": 20, "O_O_bonds": 0}, "structure_from_the_learned_potentials": {"cell_angstrom": [10.5, 10.5, 28.0], "elements": "O O Si Si O O O O O Si O O O Si Si Si O O Si O Si O O Si O Si O Si O O O O O O O Si Si O Si O Si Si Si O O O Si Si O Si O O O O Si O O Si O O O O O O Si O O O O O Si O Hf O O O O Hf Hf Hf O O O O O Hf O Hf O Hf O O O O Hf Hf O O Hf O O O Hf Hf Hf O O O O Hf O O Hf O O Hf Hf O O O O O O O O Hf O Hf O O O O Hf O O O Hf Hf O Hf O O Hf O Mg O Be O Mg O Mg Be Be Mg Mg Be O O Mg Be Be O O O O O O O", "tags": "010111000101001111101011001110110110000000100001010000011011101101010011221212221111212121112222121211121222112221121122122111121112122122211212111111111111111111111111", "positions_angstrom": [[4.548, 9.423, 6.134], [9.861, 3.512, 9.168], [1.286, 8.733, 8.744], [0.375, 2.314, 9.643], [2.976, 9.466, 15.12], [3.672, 1.528, 10.761], [8.358, 1.677, 8.305], [8.595, 7.397, 7.598], [8.01, 4.345, 7.41], [4.015, 6.26, 10.138], [7.079, 8.586, 5.645], [10.092, 1.134, 10.417], [4.397, 6.359, 8.521], [4.321, 5.8, 7.025], [9.287, 5.787, 14.425], [1.917, 9.126, 13.923], [9.152, 9.061, 9.774], [3.735, 7.703, 10.745], [8.925, 5.43, 11.279], [0.946, 1.65, 8.287], [9.356, 7.573, 9.055], [2.76, 8.645, 8.056], [5.939, 1.134, 9.521], [5.734, 9.409, 13.854], [8.089, 6.135, 5.419], [7.242, 4.876, 6.065], [8.1, 6.686, 15.196], [4.568, 2.051, 9.598], [4.589, 9.469, 12.659], [6.336, 0.711, 5.163], [2.656, 5.334, 10.342], [0.004, 5.085, 11.207], [6.229, 2.314, 7.202], [8.752, 5.839, 12.89], [2.0, 4.462, 12.778], [0.662, 1.818, 6.676], [0.393, 9.435, 6.069], [3.767, 2.085, 8.137], [6.037, 2.273, 5.604], [2.039, 2.406, 6.1], [8.977, 3.139, 7.874], [6.831, 1.205, 8.203], [10.167, 10.025, 10.607], [0.237, 0.528, 5.77], [6.647, 10.227, 7.582], [4.456, 2.57, 5.464], [3.451, 2.866, 6.719], [2.673, 0.639, 18.209], [1.895, 8.942, 5.627], [1.551, 4.54, 11.23], [9.952, 2.892, 6.591], [6.951, 3.549, 5.093], [3.434, 4.455, 7.001], [9.718, 8.455, 5.476], [8.378, 7.651, 6.011], [5.299, 3.504, 9.882], [1.411, 3.018, 10.643], [3.227, 8.516, 6.482], [9.963, 9.98, 12.216], [0.783, 5.509, 17.252], [0.411, 8.933, 14.543], [3.613, 6.975, 6.154], [5.219, 7.993, 14.729], [5.266, 5.676, 11.073], [6.135, 9.835, 6.084], [8.709, 6.582, 10.159], [0.512, 7.299, 8.92], [3.946, 10.188, 17.837], [0.296, 9.447, 7.682], [5.799, 5.492, 6.459], [6.024, 4.225, 11.142], [1.175, 9.551, 10.138], [1.483, 0.22, 21.377], [5.318, 8.974, 20.898], [6.575, 7.262, 19.221], [0.114, 0.224, 22.85], [1.252, 8.548, 17.165], [9.32, 1.969, 22.478], [1.482, 7.22, 21.376], [9.32, 8.968, 22.48], [9.262, 7.258, 18.955], [9.333, 8.679, 16.786], [6.791, 9.091, 17.281], [1.888, 10.377, 12.891], [5.363, 7.223, 22.856], [6.045, 6.085, 15.044], [8.175, 0.219, 22.906], [2.489, 3.368, 17.354], [2.595, 1.97, 21.094], [10.086, 5.191, 18.851], [3.489, 5.012, 18.021], [6.126, 3.838, 19.049], [0.115, 7.223, 22.851], [8.174, 3.72, 22.905], [4.067, 8.968, 22.481], [6.731, 7.22, 21.382], [9.606, 2.004, 16.552], [0.067, 5.476, 20.893], [2.367, 6.852, 17.622], [7.843, 1.97, 21.094], [2.609, 7.795, 13.236], [7.026, 1.838, 17.176], [5.217, 5.683, 18.773], [1.482, 3.72, 21.377], [5.39, 9.03, 18.756], [8.174, 7.219, 22.907], [5.363, 0.222, 22.855], [7.844, 5.471, 21.093], [4.048, 7.457, 18.643], [5.451, 2.049, 18.496], [7.845, 8.969, 21.094], [5.363, 3.722, 22.856], [4.067, 5.469, 22.482], [2.047, 1.299, 16.866], [3.528, 1.978, 14.002], [4.068, 1.969, 22.483], [8.177, 0.159, 16.936], [1.287, 7.214, 19.332], [0.068, 8.974, 20.894], [5.317, 5.475, 20.899], [3.429, 1.975, 18.809], [0.114, 3.721, 22.849], [2.922, 3.721, 22.905], [6.755, 4.101, 15.366], [1.499, 0.09, 19.185], [8.253, 3.493, 16.776], [8.809, 0.23, 15.082], [6.732, 0.219, 21.383], [6.273, 0.308, 19.26], [9.077, 3.454, 18.72], [5.562, 0.234, 14.781], [2.923, 0.22, 22.905], [10.488, 8.868, 18.752], [0.067, 1.975, 20.892], [2.596, 8.97, 21.09], [6.008, 6.274, 16.965], [9.319, 5.47, 22.479], [6.731, 3.72, 21.382], [5.316, 1.975, 20.898], [5.132, 3.162, 14.399], [3.056, 6.874, 15.772], [2.922, 7.22, 22.904], [7.923, 7.294, 17.426], [2.595, 5.47, 21.092], [1.759, 2.874, 13.918], [1.76, 3.95, 15.569], [9.833, 1.401, 15.103], [9.378, 0.105, 18.555], [3.794, 0.716, 15.606], [7.666, 4.416, 11.027], [10.26, 1.909, 18.892], [0.214, 8.628, 16.026], [3.707, 8.283, 12.104], [2.401, 5.885, 14.104], [3.642, 0.701, 12.405], [0.456, 0.498, 12.936], [0.242, 1.647, 13.906], [0.35, 6.185, 14.673], [8.941, 9.347, 13.727], [3.716, 8.091, 15.147], [0.516, 4.929, 15.743], [4.458, 2.619, 16.583], [1.186, 3.595, 19.029], [9.467, 4.359, 15.261], [4.471, 5.018, 14.401], [7.162, 8.983, 13.355], [8.482, 5.396, 17.512], [5.79, 3.421, 12.551]]}, "structure_after_r2SCAN": {"cell_angstrom": [10.5, 10.5, 28.0], "elements": "O O Si Si O O O O O Si O O O Si Si Si O O Si O Si O O Si O Si O Si O O O O O O O Si Si O Si O Si Si Si O O O Si Si O Si O O O O Si O O Si O O O O O O Si O O O O O Si O Hf O O O O Hf Hf Hf O O O O O Hf O Hf O Hf O O O O Hf Hf O O Hf O O O Hf Hf Hf O O O O Hf O O Hf O O Hf Hf O O O O O O O O Hf O Hf O O O O Hf O O O Hf Hf O Hf O O Hf O Mg O Be O Mg O Mg Be Be Mg Mg Be O O Mg Be Be O O O O O O O", "tags": "010111000101001111101011001110110110000000100001010000011011101101010011221212221111212121112222121211121222112221121122122111121112122122211212111111111111111111111111", "positions_angstrom": [[4.548, 9.423, 6.134], [9.86, 3.526, 9.161], [1.286, 8.733, 8.744], [0.388, 2.344, 9.629], [2.83, 9.632, 14.958], [3.663, 1.647, 10.743], [8.358, 1.677, 8.305], [8.595, 7.397, 7.598], [8.01, 4.345, 7.41], [3.984, 6.303, 10.11], [7.079, 8.586, 5.645], [10.131, 1.169, 10.437], [4.397, 6.359, 8.521], [4.321, 5.8, 7.025], [9.197, 5.915, 14.301], [1.767, 9.296, 13.763], [9.131, 9.098, 9.707], [3.689, 7.754, 10.675], [8.869, 5.458, 11.208], [0.946, 1.65, 8.287], [9.357, 7.596, 9.028], [2.76, 8.645, 8.056], [5.948, 1.176, 9.531], [5.597, 9.502, 13.741], [8.089, 6.135, 5.419], [7.242, 4.876, 6.065], [8.044, 6.854, 15.069], [4.581, 2.098, 9.572], [4.474, 9.592, 12.537], [6.336, 0.711, 5.163], [2.612, 5.392, 10.293], [-0.051, 5.123, 11.186], [6.229, 2.314, 7.202], [8.609, 5.901, 12.794], [1.954, 4.56, 12.72], [0.662, 1.818, 6.676], [0.393, 9.435, 6.069], [3.767, 2.085, 8.137], [6.037, 2.273, 5.604], [2.039, 2.406, 6.1], [8.977, 3.139, 7.874], [6.831, 1.205, 8.203], [10.138, 10.046, 10.555], [0.237, 0.528, 5.77], [6.647, 10.227, 7.582], [4.456, 2.57, 5.464], [3.451, 2.866, 6.719], [2.537, 0.782, 18.016], [1.895, 8.942, 5.627], [1.506, 4.605, 11.174], [9.952, 2.892, 6.591], [6.951, 3.549, 5.093], [3.434, 4.455, 7.001], [9.718, 8.455, 5.476], [8.378, 7.651, 6.011], [5.29, 3.568, 9.8], [1.404, 3.07, 10.631], [3.227, 8.516, 6.482], [9.842, 10.011, 12.144], [0.616, 5.729, 17.082], [0.282, 9.068, 14.412], [3.613, 6.975, 6.154], [5.03, 8.129, 14.625], [5.226, 5.726, 11.062], [6.135, 9.835, 6.084], [8.675, 6.631, 10.125], [0.512, 7.299, 8.92], [3.794, 10.32, 17.621], [0.296, 9.447, 7.682], [5.799, 5.492, 6.459], [5.992, 4.28, 11.067], [1.152, 9.55, 10.138], [1.331, 0.409, 21.192], [5.166, 9.163, 20.712], [6.439, 7.446, 19.039], [-0.037, 0.412, 22.664], [1.138, 8.748, 17.025], [9.168, 2.158, 22.292], [1.33, 7.409, 21.19], [9.168, 9.157, 22.294], [9.114, 7.454, 18.785], [9.215, 8.869, 16.619], [6.661, 9.268, 17.112], [1.745, 10.576, 12.768], [5.211, 7.412, 22.67], [5.978, 6.288, 14.822], [8.023, 0.408, 22.72], [2.386, 3.525, 17.224], [2.443, 2.159, 20.908], [9.935, 5.403, 18.671], [3.368, 5.192, 17.844], [6.012, 4.023, 18.887], [-0.036, 7.412, 22.665], [8.023, 3.909, 22.719], [3.916, 9.157, 22.295], [6.58, 7.409, 21.196], [9.424, 2.122, 16.36], [-0.084, 5.664, 20.707], [2.232, 7.027, 17.473], [7.691, 2.159, 20.908], [2.44, 7.972, 13.056], [6.882, 2.006, 17.018], [5.109, 5.864, 18.556], [1.331, 3.909, 21.191], [5.254, 9.199, 18.563], [8.022, 7.408, 22.721], [5.212, 0.411, 22.669], [7.692, 5.66, 20.907], [3.919, 7.624, 18.477], [5.326, 2.234, 18.34], [7.694, 9.158, 20.908], [5.212, 3.911, 22.671], [3.915, 5.658, 22.297], [1.921, 1.467, 16.686], [3.421, 2.137, 13.933], [3.916, 2.158, 22.297], [8.04, 0.34, 16.736], [1.127, 7.383, 19.162], [-0.084, 9.163, 20.708], [5.165, 5.664, 20.713], [3.305, 2.093, 18.652], [-0.037, 3.91, 22.663], [2.77, 3.91, 22.719], [6.632, 4.29, 15.232], [1.36, 0.266, 19.008], [8.113, 3.661, 16.63], [8.63, 0.366, 14.87], [6.58, 0.408, 21.197], [6.113, 0.478, 19.088], [8.986, 3.624, 18.536], [5.455, 0.338, 14.652], [2.771, 0.408, 22.719], [10.34, 9.059, 18.573], [-0.084, 2.164, 20.706], [2.444, 9.159, 20.904], [5.875, 6.474, 16.751], [9.167, 5.659, 22.293], [6.579, 3.909, 21.196], [5.164, 2.164, 20.713], [4.995, 3.365, 14.296], [2.854, 7.045, 15.613], [2.77, 7.408, 22.718], [7.796, 7.48, 17.24], [2.443, 5.659, 20.906], [1.622, 2.979, 13.83], [1.627, 4.085, 15.467], [9.639, 1.547, 14.896], [9.23, 0.283, 18.39], [3.697, 0.842, 15.479], [7.631, 4.432, 10.931], [10.133, 2.074, 18.704], [0.107, 8.814, 15.888], [3.578, 8.428, 11.976], [2.293, 6.064, 13.932], [3.559, 0.845, 12.374], [0.285, 0.656, 12.766], [0.059, 1.817, 13.725], [0.259, 6.3, 14.495], [8.796, 9.391, 13.614], [3.547, 8.258, 15.034], [0.41, 5.085, 15.607], [4.352, 2.807, 16.467], [1.082, 3.785, 18.868], [9.362, 4.511, 15.166], [4.377, 5.234, 14.237], [7.011, 8.956, 13.298], [8.29, 5.567, 17.399], [5.74, 3.493, 12.48]]}, "run_times": ["melt and quench of 2 cells with the learned potential PET-MAD, 64 runs (168 atoms): 2,767 to 6,503 s each on 4 vCPUs (AMD EPYC, Intel Xeon).", "r²SCAN relaxation, 128 runs (168 atoms): 121 to 727 s each on 16 vCPUs (AMD EPYC, Intel Xeon).", "HSE06 single point, 4 runs (168 atoms): 395 to 955 s each on 16 vCPUs (AMD EPYC, Intel Xeon)."]}